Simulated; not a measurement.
{"formula": "MgZnS2", "space_group": "R3m", "property": "elastic stiffness", "method": {"name": "r²SCAN, from the stresses under strains of about 1% with the atoms relaxed, at 0 K", "program": "dft", "known_error": "In our tests of r²SCAN on semiconductors and insulators without moments, the bulk modulus was typically 6% from the measured one (167 crystals), and the shear modulus 4%, mostly too high (57)."}, "notes": ["The constants are the independent ones, in Voigt's notation, with x along a and y in the plane of a and b.", "The first three moduli are a polycrystal's, as Hill's means of Reuss's and Voigt's bounds, and they give the sound speeds and the Debye temperature. The hydrostatic bulk modulus is a single crystal's, in the limit of zero pressure. The minimum conductivity is Cahill's estimate of what vibrations alone would carry in the same solid fully disordered, at high temperature, and isn't the crystal's.", "An elastically stable crystal can still have unstable vibrations.", "The remaining notes are on the crystal's structure and ground state.", "The gap in r²SCAN is typically 20 to 30% too narrow, by our tests."], "values": {"bulk_modulus_GPa": 67.7, "shear_modulus_GPa": 26.3, "young_modulus_GPa": 69.9, "poisson_ratio": 0.33, "elastically_stable": true, "elastic_constants_GPa": {"C11": 111, "C12": 48.9, "C13": 41.9, "C33": 122, "C44": 21.6, "C14": -10.2}, "density_g_per_cm3": 3.03, "hydrostatic_bulk_modulus_GPa": 67.7, "bulk_modulus_bounds_GPa": [67.7, 67.7], "shear_modulus_bounds_GPa": [23.7, 29.0], "universal_anisotropy_index": 1.1, "bulk_over_shear_modulus": 2.57, "young_moduli_along_x_y_z_GPa": [75.1, 75.1, 100], "linear_compressibilities_along_x_y_z_per_TPa": [5.01, 5.01, 4.75], "longitudinal_sound_speed_km_per_s": 5.83, "transverse_sound_speed_km_per_s": 2.95, "mean_sound_speed_km_per_s": 3.31, "debye_temperature_K": 356, "minimum_lattice_thermal_conductivity_W_per_m_K": 0.85}, "structure": {"cell": {"a": 3.904, "c": 19.182}, "sites": [["Mg", "3a", 0, 0, 0], ["Zn", "3a", 0, 0, 0.4997], ["S", "3a", 0, 0, 0.378], ["S", "3a", 0, 0, 0.8721]], "relaxed_in": "r²SCAN", "starting_structure": "a calculated one from the Alexandria database"}, "ground_state": {"method": "r²SCAN", "program": "dft", "energy_above_hull_meV_per_atom": 34, "magnetic_order": "none"}, "run_times": {"this_property": ["r²SCAN relaxation in a fixed cell for the elastic constants, 4 runs (4 atoms, 256 k-points): from 14 s to 15 s (both of those: 4 steps) on 4 vCPUs (AMD EPYC), summing to 59 s."]}}